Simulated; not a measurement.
{"formula": "Y2CrVO8", "space_group": "F222", "property": "Bader charges", "method": {"name": "r²SCAN+U (U = 1 eV on Cr and 1 eV on V), with Bader's analysis of the density", "program": "our DFT code", "known_error": "In our tests on over 100 crystals, our DFT code's and VASP's mean charges of an element differed by 0.01 e in the median, and by about 0.3 e at most, in perchlorates, where our DFT code's match a calculation with all the electrons."}, "notes": ["A Bader charge is not an oxidation state: in a salt it's usually smaller, and in an alloy it also counts how the atoms share the space.", "Our own script averages the atoms' charges, and gives any maximum of the density on a bond between two like atoms of a non-metal or metalloid to those atoms.", "The remaining notes are on the crystal's structure and ground state.", "r²SCAN+U can choose the wrong magnetic order, or give one to a crystal that really has none.", "With a U, an order of the d orbitals can distort a crystal far more than it really does."], "caution": "The crystal's structure or ground state is in some doubt; see the notes after the results.", "structure": {"cell": {"a": 6.266, "b": 10.028, "c": 10.113}, "sites": [["Y", "4a", 0, 0, 0], ["Y", "4c", 0.25, 0.25, 0.25], ["Cr", "4b", 0, 0, 0.5], ["V", "4d", 0.25, 0.25, 0.75], ["O", "16k", 0.0752, 0.1568, 0.8407], ["O", "16k", 0.1731, 0.0953, 0.4125]], "relaxed_in": "r²SCAN+U (U = 1 eV on Cr and 1 eV on V)", "starting_structure": "a calculated one, made by putting other elements into a structure from the Materials Project or the Crystallography Open Database and relaxing it with the learned potential PET-OMat"}, "values": {"mean_charges_e": {"Y": 2.31, "Cr": 2.11, "V": 2.29, "O": -1.13}, "mean_basin_volumes_Å3": {"Y": 12.0, "Cr": 7.6, "V": 7.4, "O": 15.0}}, "ground_state": {"method": "r²SCAN+U", "program": "our DFT code", "energy_above_hull_meV_per_atom": 1, "magnetic_order": "ferromagnetic", "kind_of_order_is_decided_in_this_method": false}, "notes_on_the_results": {"notes": ["The remaining notes are on the crystal's structure and ground state.", "The crystal's relaxation began in space group I-4m2 with 12 atoms in the primitive cell, and didn't keep that symmetry.", "The magnetic order is undecided, since the lowest states are too close to rank with confidence.", "The gap depends on the order: in r²SCAN+U and on the same k-points, another state, with opposed spins and no net moment, has a gap that is 0.15 eV wider.", "In our tests on oxides of tetravalent or pentavalent Cr, so narrow a gap in r²SCAN with a U was typically a quarter of HSE06's. So it may be several times too narrow, though the only one that we could set against measurement was too wide."]}, "run_times": {"this_property": ["Our DFT code, r²SCAN+U single point with Bader charges (12 atoms, 256 k-points, spin-polarised): 2.0 min on 4 vCPUs (AMD EPYC)."]}}